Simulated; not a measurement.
{"formula": "C11H16O5", "space_group": "P-1", "property": "relaxed structure and formation energy", "method": {"name": "r²SCAN+rVV10", "program": "dft", "known_error": "On molecular and organic crystals with hydrogen in our tests, none with a Hubbard U, it put 14 formation energies 0.1 eV per atom below their measured enthalpies, and made volumes 5% too small, on average. Its competing phases and elements may have used any of our builds. Put on one zero, their energies agreed within 0.13 meV per atom in nine of ten, but about one magnetic run in fifty ended in another state."}, "notes": ["A learned potential took the relaxation's first steps, and DFT finished it. No distortion of lower symmetry was looked for, except any that an order of spins or orbitals brings, so the crystal may be unstable against one.", "The hull is built from a list of measured and predicted phases of these elements, in the same method. Most of those were relaxed by a learned potential and then loosely by DFT, which in a few left the potential's cell as it was.", "The formation energy leaves out zero-point energy, which matters with so much hydrogen.", "The cohesive energy is relative to free atoms, and not to free molecules.", "An organic compound can lie far above the hull and still keep, since its bonds change only over high barriers.", "The groups are judged by their atoms' distances, and leave out bonds to metals.", "A label such as C1 counts that element's sites, in the structure's order.", "The formation energy is relative to graphite, H₂ molecules and O₂ molecules.", "Our list of phases has no other structure of this formula, so none was compared.", "In a crystal of molecules, the gap in r²SCAN+rVV10 was typically 35 to 45% narrower than by G₀W₀ in our tests."], "structure": {"cell": {"a": 7.787, "b": 8.056, "c": 9.343, "alpha": 109.18, "beta": 107.93, "gamma": 93.87}, "sites": [["C", "2i", 0.0123, 0.1176, 0.2123], ["C", "2i", 0.0448, 0.7155, 0.8208], ["C", "2i", 0.0714, 0.1798, 0.3937], ["C", "2i", 0.1232, 0.4372, 0.2581], ["C", "2i", 0.2278, 0.4682, 0.4361], ["C", "2i", 0.2479, 0.4206, 0.1592], ["C", "2i", 0.259, 0.2962, 0.4723], ["C", "2i", 0.2582, 0.3493, 0.8972], ["C", "2i", 0.2742, 0.8963, 0.3126], ["C", "2i", 0.3198, 0.0565, 0.2698], ["C", "2i", 0.4649, 0.035, 0.1921], ["H", "2i", 0.0721, 0.5604, 0.2567], ["H", "2i", 0.1018, 0.7493, 0.951], ["H", "2i", 0.1017, 0.9967, 0.8492], ["H", "2i", 0.1523, 0.6769, 0.7705], ["H", "2i", 0.1481, 0.5364, 0.5077], ["H", "2i", 0.1618, 0.283, 0.7738], ["H", "2i", 0.1808, 0.9158, 0.3806], ["H", "2i", 0.2094, 0.7796, 0.2012], ["H", "2i", 0.311, 0.3309, 0.6029], ["H", "2i", 0.3248, 0.4817, 0.9152], ["H", "2i", 0.3606, 0.5564, 0.4811], ["H", "2i", 0.3636, 0.2704, 0.9237], ["H", "2i", 0.3991, 0.8681, 0.386], ["H", "2i", 0.4196, 0.9139, 0.0834], ["H", "2i", 0.4066, 0.9732, 0.7229], ["H", "2i", 0.488, 0.1512, 0.1603], ["O", "2i", 0.0331, 0.8316, 0.5351], ["O", "2i", 0.1509, 0.362, 0.9997], ["O", "2i", 0.162, 0.0808, 0.1563], ["O", "2i", 0.3915, 0.2162, 0.4096], ["O", "2i", 0.4135, 0.4659, 0.2136]], "relaxed_in": "r²SCAN+rVV10", "before_relaxation": {"source": "a measured one from the Crystallography Open Database", "space_group": "P-1", "cell": {"a": 7.952, "b": 8.201, "c": 9.447, "alpha": 108.74, "beta": 107.45, "gamma": 94.12}, "sites": [["C", "2i", 0.0184, 0.1231, 0.214], ["C", "2i", 0.0368, 0.7158, 0.8244], ["C", "2i", 0.0765, 0.187, 0.3932], ["C", "2i", 0.1267, 0.4352, 0.2502], ["C", "2i", 0.2295, 0.469, 0.4266], ["C", "2i", 0.2495, 0.4184, 0.1521], ["C", "2i", 0.2591, 0.3028, 0.4673], ["C", "2i", 0.2602, 0.3448, 0.8924], ["C", "2i", 0.2749, 0.9062, 0.3178], ["C", "2i", 0.3195, 0.0618, 0.2719], ["C", "2i", 0.4621, 0.0386, 0.195], ["H", "2i", 0.0765, 0.5433, 0.2489], ["H", "2i", 0.0841, 0.7465, 0.9411], ["H", "2i", 0.0837, 0.9789, 0.8372], ["H", "2i", 0.1329, 0.6783, 0.7817], ["H", "2i", 0.1628, 0.5363, 0.4914], ["H", "2i", 0.1816, 0.2906, 0.7811], ["H", "2i", 0.1919, 0.9319, 0.3772], ["H", "2i", 0.2188, 0.8019, 0.2214], ["H", "2i", 0.3, 0.3349, 0.5854], ["H", "2i", 0.3203, 0.4623, 0.9112], ["H", "2i", 0.348, 0.5431, 0.458], ["H", "2i", 0.3504, 0.2728, 0.9155], ["H", "2i", 0.3853, 0.8846, 0.3844], ["H", "2i", 0.4223, 0.9303, 0.1012], ["H", "2i", 0.4261, 0.9681, 0.7289], ["H", "2i", 0.4824, 0.1386, 0.1629], ["O", "2i", 0.0239, 0.827, 0.5348], ["O", "2i", 0.1548, 0.3578, 0.9949], ["O", "2i", 0.1662, 0.0844, 0.1588], ["O", "2i", 0.3894, 0.2201, 0.4073], ["O", "2i", 0.4103, 0.4643, 0.2046]]}}, "values": {"formation_energy_eV_per_atom": -0.363, "energy_above_hull_meV_per_atom": 198, "cohesive_energy_eV_per_atom": 4.63, "band_gap_eV": 3.88, "gap_is_direct": false, "least_direct_gap_eV": 3.9, "density_g_per_cm3": 1.47, "volume_Å3_per_atom": 8.08, "magnetic_order": "none", "covalent_groups_of_non_metals_per_formula_unit": {"C11H16O5": 1}, "dimensions_of_bonding": 0, "is_polar": false, "nearest_neighbours_Å": {"C–H": 1.09, "C–O": 1.21}, "neighbours": {"C1 and C7": "1 H at 1.09 Å, 1 O at 1.43 Å and 2 C at 1.50 to 1.55 Å", "C2 and C5": "2 H at 1.09 Å (107 to 108° apart) and 2 C at 1.54 to 1.55 Å (C–C–C 109 to 115°)", "C3": "1 O at 1.22 Å and 2 C at 1.50 and 1.51 Å", "C4": "1 H at 1.10 Å and 3 C (1 at 1.52 and 2 at 1.54 Å)", "C6": "2 O at 1.21 and 1.35 Å (123° apart) and 1 C at 1.52 Å", "C8": "3 H at 1.09 Å and 1 O at 1.44 Å", "C9 and C11": "3 H at 1.09 Å and 1 C at 1.51 to 1.52 Å", "C10": "2 O at 1.42 and 1.43 Å and 2 C at 1.51 and 1.52 Å", "H1, H2, H3, H4, H5, H6, H7, H8, H9, H10, H11, H12, H13, H14, H15 and H16": "1 C at 1.09 to 1.10 Å", "O1 and O5": "1 C at 1.21 to 1.22 Å", "O2, O3 and O4": "2 C at 1.35 to 1.44 Å (115° apart)"}, "lowest_mixture_of_other_formulas": [{"formula": "H2O", "space_group": "R-3", "share_of_atoms": 0.469, "formation_energy_eV_per_atom": -1.067, "structure_is_from": "the Materials Project"}, {"formula": "C", "share_of_atoms": 0.297}, {"formula": "CH4", "space_group": "I-43m", "share_of_atoms": 0.234, "formation_energy_eV_per_atom": -0.258, "structure_is_from": "the Materials Project"}], "energy_above_that_mixture_meV_per_atom": 198}, "measured": ["Measured at 120 K: a = 7.952 Å, b = 8.201 Å, c = 9.447 Å, α = 108.74°, β = 107.45° and γ = 94.12° (Journal of Organic Chemistry, 2010; COD 4025765). The relaxed volume is 5.4% smaller. In the measured cell, the relaxed fractional coordinates put every atom but H within 0.10 Å of its measured place, and every H within 0.22 Å. A measured place of H is often rough, above all where it was found with X-rays, which hardly see H and put it too near the atom that it is bonded to."], "notes_on_the_results": {"notes": ["Its volume ends 5% smaller than in the measured structure from which it began. The calculation leaves out thermal and zero-point expansion.", "The strongest bonds, judged by their lengths, form separate C₁₁H₁₆O₅ groups, and the shortest contact between those is H–H at 2.15 Å. Between atoms other than H it is O–O at 3.02 Å.", "No moments survive from a start with parallel spins.", "The band gap is indirect, from the zone-boundary point k = (0, 0.5, 0) to the zone-boundary point k = (0, 0.5, −0.5). The least direct gap lies at the zone-boundary point k = (0, 0.5, −0.5). Here k is in the reciprocal axes of the conventional cell."]}, "run_times": {"relaxation_and_ground_state": ["The learned potential PET-MAD, first guess at the structure, which DFT may not use (64 atoms): 50 s on 4 vCPUs (AMD EPYC).", "r²SCAN+rVV10 single point (64 atoms, 16 k-points, spin-polarised): 18 s on 16 vCPUs (Intel Xeon).", "r²SCAN+rVV10 relaxation, 2 runs (64 atoms): 37 s (96 k-points, 2 steps) and 51 s (16 k-points, 15 steps) on 16 vCPUs (Intel Xeon).", "r²SCAN+rVV10 single point with band energies, 2 runs (64 atoms, 3×3×3 k-mesh): 34 s (bands at 92 k-points) and 37 s (bands at 60 k-points) on 16 vCPUs (Intel Xeon).", "Together these used 51 vCPU-minutes."]}}